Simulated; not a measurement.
{"formula": "Ca2SiO4", "space_group": "P2_1/c", "property": "electric field gradients and quadrupole couplings", "method": {"name": "r²SCAN", "program": "dft", "known_error": "In our tests on 74 crystals, 83 quadrupole couplings of various elements lay typically 10% from the measured ones, and within 25% four times in five, though small ones can be far off."}, "notes": ["The gradients are for atoms at rest. Vzz is the tensor's principal value of largest size. A coupling is the size of eQVzz/h, for the isotope's tabulated quadrupole moment Q (Stone, IAEA, INDC(NDS)-0833, 2021). A site's number counts its element's sites in the structure's order.", "The remaining notes are on the crystal's structure and ground state.", "A real form can lie above another if it is made at high pressure or temperature. DFT can also misrank two forms, as r²SCAN puts rutile above anatase, and hcp Co above bcc.", "The gap in r²SCAN is typically 20 to 30% too narrow, by our tests."], "structure": {"cell": {"a": 5.505, "b": 6.738, "c": 10.385, "beta": 117.02}, "sites": [["Ca", "4e", 0.0171, 0.0024, 0.2986], ["Ca", "4e", 0.2951, 0.6562, 0.5687], ["Si", "4e", 0.3495, 0.2184, 0.5818], ["O", "4e", 0.1499, 0.1679, 0.1375], ["O", "4e", 0.2752, 0.1705, 0.9271], ["O", "4e", 0.2755, 0.5138, 0.0584], ["O", "4e", 0.3286, 0.7501, 0.3066]], "relaxed_in": "r²SCAN", "starting_structure": "a measured one from the Crystallography Open Database"}, "values": {"sites": {"Ca1": {"Vzz_1e21_V_per_m2": 2.27, "asymmetry": 0.79, "isotope": "43Ca", "quadrupole_coupling_size_MHz": 2.24, "highest_NQR_line_MHz": 0.447}, "Ca2": {"Vzz_1e21_V_per_m2": -2.95, "asymmetry": 0.51, "isotope": "43Ca", "quadrupole_coupling_size_MHz": 2.91, "highest_NQR_line_MHz": 0.607}, "Si": {"Vzz_1e21_V_per_m2": 1.51, "asymmetry": 0.66}, "O1": {"Vzz_1e21_V_per_m2": 3.94, "asymmetry": 0.48, "Vzz_axis": "towards a neighbouring Si", "isotope": "17O", "quadrupole_coupling_size_MHz": 2.44, "highest_NQR_line_MHz": 0.702}, "O2": {"Vzz_1e21_V_per_m2": 3.76, "asymmetry": 0.56, "Vzz_axis": "towards a neighbouring Si", "isotope": "17O", "quadrupole_coupling_size_MHz": 2.33, "highest_NQR_line_MHz": 0.661}, "O3": {"Vzz_1e21_V_per_m2": 4.2, "asymmetry": 0.77, "Vzz_axis": "towards a neighbouring Si", "isotope": "17O", "quadrupole_coupling_size_MHz": 2.6, "highest_NQR_line_MHz": 0.713}, "O4": {"Vzz_1e21_V_per_m2": 4.04, "asymmetry": 0.57, "Vzz_axis": "towards a neighbouring Si", "isotope": "17O", "quadrupole_coupling_size_MHz": 2.5, "highest_NQR_line_MHz": 0.711}}}, "ground_state": {"method": "r²SCAN", "program": "dft", "energy_above_hull_meV_per_atom": 14, "magnetic_order": "none"}, "notes_on_the_results": {"notes": ["By Löwdin's projections, O1's p orbital along the axis of Vzz holds 1.64 electrons, and the two across it 1.75 each on average; O3's p orbital along the axis of Vzz holds 1.64 electrons, and the two across it 1.75 each on average; O4's p orbital along the axis of Vzz holds 1.64 electrons, and the two across it 1.75 each on average. These counts move charge from anions to cations, so they compare only between sites with like neighbours, and to about 0.03 electron. So small an imbalance says little about the gradient.", "The remaining notes are on the crystal's structure and ground state.", "The crystal lies 14 meV per atom above another structure of this formula, a measured one (COD 9014595) in space group Pnma."]}, "run_times": {"this_property": ["r²SCAN single point with electric field gradients (28 atoms, 120 k-points): 14 s on 16 vCPUs (Intel Xeon).", "r²SCAN single point (28 atoms, 120 k-points): 18 s on 16 vCPUs (Intel Xeon).", "Together these used 8.5 vCPU-minutes."]}}